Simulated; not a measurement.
{"formula": "Ba2AgAu", "space_group": "Amm2", "property": "optical response and colour of a metal", "method": {"name": "r²SCAN", "program": "dft", "known_error": "In our tests on 21 metals, its reflectance near 633 nm missed the measured one by 4 percentage points in the median, but by 19 to 28 in copper, TiN and AuAl₂, and in an earlier test by 38 in VN."}, "notes": ["The spectrum is that of independent particles, without local fields or spin–orbit coupling. The free electrons' damping isn't calculated, but taken as 0.1 eV. The transitions between bands are smeared by 0.1 eV, and their lifetimes, which would smooth peaks and dips, are left out.", "A reflectance is a flat surface's at normal incidence, and the colour is that of its mirror reflection in daylight. They and ε are means over polarisations. The film is free-standing and has that mean ε, and the sunlight is AM1.5G. The sphere is far smaller than the wavelength, and a value for a range is a mean over photon energy. The dip is the lowest clear local minimum from 390 to 750 nm, and its place is only rough.", "r²SCAN puts the filled d bands of Ag and Au too high, so any transitions from them begin too low, in a true metal by some tenths of an eV.", "The lowest plasmon is taken as the first energy at which ε₁ rises through zero with an ε₂ under 2, or under 5 if that zero is sharp. The strongest peak of energy loss can lie far higher."], "values": {"unscreened_plasma_energy_of_free_electrons_eV": 3.79, "least_unscreened_plasma_energy_over_polarisations_eV": 3.06, "polarisation_of_plasmon_and_onset": "along a", "lowest_plasmon_eV": 7.27, "interband_onset_eV": null, "reflectance_percent": {"450 nm": 47, "550 nm": 42, "633 nm": 50, "650 nm": 52}, "permittivity_at_633_nm": {"ε1": -3.6, "ε2": 7.7}, "dip_in_reflectance": {"wavelength_nm": 540, "reflectance_percent": 42}, "interband_ε2": {"0.5 eV": 27, "0.75 eV": 23, "1 eV": 20, "1.25 eV": 22, "1.5 eV": 14, "2 eV": 7.3, "3 eV": 4.0, "5 eV": 4.0}, "plasmonic_quality_−ε1/ε2_at_633_nm": 0.46, "colour_CIELAB": {"L*": 72, "a*": 6, "b*": -1, "C*": 6}, "sunlight_absorbed_by_an_opaque_piece_percent": 45, "daylight_through_a_10_nm_film_percent": 49, "width_of_hyperbolic_range_eV": 0.0, "absorption_of_a_small_sphere_in_water_um2_per_um3": {"400 to 700 nm": 39, "700 to 1350 nm": 8.8}, "mean_interband_ε2_from_800_to_2500_nm": 21}, "structure": {"cell": {"a": 4.925, "b": 4.6, "c": 12.328}, "sites": [["Ba", "2a", 0, 0, 0], ["Ba", "2b", 0.5, 0, 0.2737], ["Ag", "2a", 0, 0, 0.7056], ["Au", "2b", 0.5, 0, 0.5641]], "relaxed_in": "r²SCAN", "starting_structure": "a calculated one from the Open Quantum Materials Database"}, "ground_state": {"method": "r²SCAN", "program": "dft", "energy_above_hull_meV_per_atom": 6, "magnetic_order": "none"}, "notes_on_the_results": {"notes": ["The free electrons' plasma energy is 3.79 eV (4.5 along a, 3.7 along b and 3.1 along c). The plasmon is given for light polarised along a, where the crystal conducts best. That polarisation's ε₁ first rises through zero at 3.40 eV, but with an ε₂ of 3.5 that is too damped to count as a plasmon. With such a loss a zero counts only if its width is under a fifth of its energy, and this one's width is 1.57 eV. The lowest zero that is sharp, or has little loss, is the plasmon at 7.27 eV. By axis, the lowest plasmons are: 7.27 eV (a zero at 3.40 eV is too damped) along a, 3.08 eV along b and 7.32 eV (a zero at 0.67 eV is too damped) along c.", "Up to 8 eV, the mean ε₂ of the transitions between bands has local peaks of 4.8 at 3.6 eV and 5.4 at 4.7 eV. For light polarised along a, the ε₂ of the transitions between bands is already over 1 at 0.3 eV, the lowest energy that is looked at, so no onset is given. A clear window, in which it stays under 1 just above the plasmon, is looked for only where the plasmon lies under 5 eV.", "At 633 nm, depending on the polarisation, it reflects 50% along a, 53% along b and 48% along c, a contrast of 6 points by the unrounded values.", "Between 0.5 and 5 eV, a small sphere of it in water absorbs with its most prominent peak at 3.88 eV, where its cross-section for each volume is 68 μm² per μm³ and ε is −1.5 + 3.5i for the polarisation that absorbs most. The sphere's plasmon needs ε₁ near −3.5 and a small ε₂.", "From 3.09 eV to 4.12 eV, ε₁ is negative for one polarisation and positive for another, and that is the widest of several such stretches. But to count as hyperbolic it has to be larger in size than ε₂ in both, and no such range is 0.05 eV wide. Within that stretch it comes nearest at 3.19 eV, where ε is −1.1 + 3.1i along a, 0.98 + 2.5i along b and −0.69 + 5.4i along c.", "The remaining notes are on the crystal's structure and ground state.", "The crystal lies 6 meV per atom above another structure of this formula, one from OQMD in space group Pmc2_1."]}, "run_times": {"this_property": ["r²SCAN single point with independent-particle optics (4 atoms, 480 k-points, 240-point k-mesh for the optics, 78 bands, k·p interpolation between the k-points): 75 s on 4 vCPUs (Intel Xeon)."]}}